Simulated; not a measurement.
{"formula": "Cs3Fe2F9", "space_group": "P6_3/mmc", "property": "effective masses", "method": {"name": "r²SCAN+U without spin–orbit coupling or phonons, as the bare bands' conductivity masses, averaged over each edge's carriers at 300 K", "program": "The DFT code and BoltzTraP2 26.3.1"}, "notes": ["A carrier's mass is the harmonic mean over directions.", "The distance to the next band is the least at one k-point, among the states within 0.1 eV of the edge.", "The moments are held in their order, which a real crystal may have lost at 300 K. Another order, even of nearly the same energy, can halve or double a heavy mass.", "Values are capped at 50 mₑ. A heavier mass is only rough, and the interpolation's noise can make it far too light.", "These masses can depend strongly on the U, and with the same U two codes differed by a quarter in one of our tests. Real carriers in such a crystal may hop as small polarons, which are left out.", "The remaining notes are on the crystal's structure and ground state.", "In our tests on five chlorides and bromides, the gap in r²SCAN with a U was up to 1.5 eV too narrow. We have tested no fluoride, whose gap may be several eV too narrow.", "r²SCAN+U can choose the wrong magnetic order, or give one to a crystal that really has none."], "caution": "Some of these results are doubtful; see the notes after them.", "structure": {"cell": {"a": 6.341, "c": 14.754}, "sites": [["Cs", "2c", "1/3", "2/3", 0.25], ["Cs", "4f", "1/3", "2/3", 0.5688], ["Fe", "4e", 0, 0, 0.1513], ["F", "6h", 0.867, 0.734, 0.25], ["F", "12k", 0.151, 0.302, 0.093]], "relaxed_in": "r²SCAN+U (U = 2.5 eV on Fe)", "starting_structure": "a measured one from the Crystallography Open Database"}, "values": {"electron_mass_mₑ": "over 50", "electron_masses_by_direction_mₑ": {"in the ab plane": "over 50", "along c": "over 50"}, "electron_density_of_states_mass_mₑ": 23, "effective_density_of_conduction_states_at_300_K_per_cm3": 2.7e+21, "conduction_bottom_at": "Γ", "distance_to_the_next_conduction_band_of_its_spin_eV": 0.02, "hole_mass_mₑ": "over 50", "hole_masses_by_direction_mₑ": {"in the ab plane": "over 50", "along c": "over 50"}, "hole_density_of_states_mass_mₑ": 33, "effective_density_of_valence_states_at_300_K_per_cm3": 4.7e+21, "valence_top_at": "L", "distance_to_the_next_valence_band_of_its_spin_eV": 0.0}, "ground_state": {"method": "r²SCAN+U", "program": "dft", "energy_above_hull_meV_per_atom": 0, "magnetic_order": "antiferromagnetic", "kind_of_order_is_decided_in_this_method": false}, "notes_on_the_results": {"notes": ["The conduction band comes within 0.02 eV of its bottom at A too.", "Electrons, whose edge lies at Γ: 160 mₑ in the ab plane and over 100000 along c, with a harmonic mean of 240. Their band comes within 0.02 eV of that edge at A, where the gap counts as direct. Their density-of-states mass, with all bands and valleys, is 22.6 mₑ. At the edge's own wavevector, the next band of its spin lies 0.05 eV higher. Among the states within 0.1 eV of the edge, that vertical distance falls to about 0.02 eV.", "The valence band comes within 0.02 eV of its top at A too.", "Holes, whose edge lies at L: 120 mₑ in the ab plane and over 100000 along c, with a harmonic mean of 180. Their band comes within 0.02 eV of that edge at A, where the gap counts as direct. Their density-of-states mass, with all bands and valleys, is 32.7 mₑ. At the edge's own wavevector, the next band of its spin lies 0.04 eV lower. Among the states within 0.1 eV of the edge, that vertical distance falls to zero.", "HSE06 puts the valence top at Γ, so the holes' masses may differ from these.", "The remaining notes are on the crystal's structure and ground state.", "The magnetic order is undecided, since the lowest states are too close to rank with confidence."], "on_the_method": {"known_error": "We have no test on magnets or on bands as narrow as its electrons' and holes', whose masses depend strongly on the functional and the U, and whose real carriers often hop as small polarons."}}, "run_times": {"this_property": ["r²SCAN+U single point with band energies, 4 runs (28 atoms, 108 k-points, spin-polarised): from 38 s (bands at 16 k-points) to 4.8 min (bands at 320 k-points) on 16 vCPUs (AMD EPYC), summing to 10 min.", "BoltzTraP2, band interpolation and Boltzmann transport (28 atoms, 20 bands, 16 irreducible k-points): 5 s on 4 vCPUs (AMD EPYC).", "Together these used 2.7 vCPU-hours."]}}